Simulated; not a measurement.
{"formula": "Rb3Ac2PuSe6", "space_group": "C2/m", "property": "orbital make-up of the electronic states", "method": {"name": "r²SCAN+rVV10, with Löwdin's projections of the states", "program": "our DFT code", "known_error": "In our tests on 61 crystals, our DFT code and VASP agreed within 0.05 eV on a centre and 1 point on a share nine times in ten, but another choice of orbitals often changes a share by 10 to 60% of itself, and typically moves a centre by 0.1 eV, or by 0.3 for an early metal's d and 0.7 for a metal's p."}, "notes": ["Our DFT code projects the states on free atoms' orbitals, made orthogonal by Löwdin's method, and our own script averages over energy, so counts and shares are approximate.", "A shell's centre is the mean energy of the middle 80% of its filled states, over all its element's atoms, and its marks are the means around their 10% and 90% points. Its count includes its share of the bonds, so a formally empty shell has one too.", "Energies are from the valence-band top, and states are counted down to −12 eV, or −17 for Rb 4p, Ac 6d, Pu 6d and Se 4p. A shell may have gaps between its marks, so its centre is a mean and needn't be a level. Weight in a distant band can pull a mark far out, and the centre too.", "In reality the 5f states of Pu are much changed by spin–orbit coupling and by correlation, which are left out, so their figures are only a rough guide.", "The shares of the highest filled and the lowest empty state are means over any states that are degenerate with them. Those within 0.3 eV can differ, since a flatter band nearby can outweigh that state.", "The rest of the states lies in shells that aren't named, such as most elements' outer s, or in no orbital, as between the atoms. Most metals' empty p shells aren't projected on, so their neighbours' counts and shares take in part of that weight.", "The d shells of Ac and Pu are wide enough to take in part of the neighbours' states, so their weight in the filled states can be too high.", "The f shell of Ac is empty in the free atom, so its count is mixed in from other states, and its weight in the filled states depends much on the projection.", "These states are calculated without spin–orbit coupling, which would split Rb 4p and Se 4p.", "The remaining notes are on the crystal's structure and ground state.", "A partly filled 5f shell has several states in r²SCAN, and a calculation can end in one that is up to 0.1 eV per atom above the lowest, with another gap and another ranking of the magnetic orders.", "r²SCAN puts the filled 5f levels of plutonium too high and the empty ones too low, so the real gap may be much wider than r²SCAN's.", "With spin–orbit coupling a gap in r²SCAN+rVV10 is usually too narrow, so it needn't be nearer the real one than the gap without.", "r²SCAN+rVV10 can choose the wrong magnetic order, or give one to a crystal that really has none."], "caution": "The crystal's structure or ground state is in some doubt; see the notes after the results.", "structure": {"cell": {"a": 7.8, "b": 13.466, "c": 8.313, "beta": 108.23}, "sites": [["Rb", "2a", 0, 0, 0], ["Rb", "4g", 0, 0.3315, 0], ["Ac", "4h", 0, 0.1664, 0.5], ["Pu", "2d", 0, 0.5, 0.5], ["Se", "4i", 0.2492, 0, 0.7073], ["Se", "8j", 0.2289, 0.3402, 0.7067]], "relaxed_in": "r²SCAN+rVV10", "starting_structure": "a calculated one from the Alexandria database"}, "values": {"filled_shells": {"Rb 4p": {"electrons_per_atom": 6.0, "centre_eV": -11.06, "lower_mark_eV": -11.5, "upper_mark_eV": -10.9}, "Ac 6d": {"electrons_per_atom": 1.8, "centre_eV": null, "lower_mark_eV": null, "upper_mark_eV": -1.7}, "Ac 5f": {"electrons_per_atom": 0.4, "centre_eV": -2.51, "lower_mark_eV": -10.2, "upper_mark_eV": -1.2}, "Pu 6d": {"electrons_per_atom": 2.0, "centre_eV": null, "lower_mark_eV": null, "upper_mark_eV": -1.8}, "Pu 5f": {"electrons_per_atom": 5.3, "centre_eV": -0.57, "lower_mark_eV": -1.8, "upper_mark_eV": 0.0}, "Se 4p": {"electrons_per_atom": 4.8, "centre_eV": -2.02, "lower_mark_eV": -3.0, "upper_mark_eV": -1.3}}, "shares_within_0.3_eV_of_the_valence_band_top_percent": {"Pu 5f": 91, "Se 4p": 7, "Ac 6d": 1, "the rest": 1}, "shares_within_0.3_eV_of_the_conduction_band_bottom_percent": {"Pu 5f": 88, "Se 4p": 7, "Ac 6d": 2, "Ac 5f": 1, "the rest": 2}, "shares_of_the_highest_filled_state_percent": {"Pu 5f": 95, "Se 4p": 4}, "shares_of_the_lowest_empty_state_percent": {"Pu 5f": 91, "Ac 6d": 4, "Se 4p": 3, "the rest": 2}, "other_spins_edge_below_the_valence_band_top_eV": 1.07, "other_spins_edge_above_the_conduction_band_bottom_eV": 0.81, "top_and_bottom_have_opposite_spins": false}, "ground_state": {"method": "r²SCAN+rVV10", "program": "our DFT code", "energy_above_hull_meV_per_atom": 7, "magnetic_order": "ferromagnetic", "kind_of_order_is_decided_in_this_method": false}, "notes_on_the_results": {"notes": ["Part of Ac 6d lies far down, among the s bands, which pull its lower mark down to −12.2 eV, and can pull its centre too, which comes out at −3.58 eV, so neither is given as a value.", "Part of Pu 6d lies far down, among the s bands, which pull its lower mark down to −12.3 eV, and can pull its centre too, which comes out at −4.01 eV, so neither is given as a value.", "The highest energy at which Rb 4p holds most of the states is −10.67 eV, and the next band begins 7.10 eV above that.", "The remaining notes are on the crystal's structure and ground state.", "The ground state's moments on plutonium are the spins alone, without the orbital moments that spin–orbit coupling brings. The real moments on plutonium, and their order, may be quite different, or they may vanish.", "The magnetic order is undecided, since the lowest states are too close to rank with confidence."]}, "run_times": {"this_property": ["Our DFT code, r²SCAN+rVV10 single point with density of states (12 atoms, 4×4×4 k-mesh, 567-point k-mesh for the density of states, spin-polarised): 5.0 min on 16 vCPUs (Intel Xeon)."]}}